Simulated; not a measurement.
{"formula": "Hf2Co2Ni5", "space_group": "C2/m", "property": "electric field gradients and quadrupole couplings", "method": {"name": "r²SCAN", "program": "our DFT code", "known_error": "In our tests on 74 crystals, none a known magnet or with a U, 83 quadrupole couplings lay typically 10% from the measured ones, but small ones can be far off, and in four salts with nearly degenerate d orbitals Fe's Mössbauer splittings were mostly 1.6 to 3 times too large."}, "notes": ["The gradients are for atoms at rest. Vzz is the tensor's principal value of largest size. A coupling is the size of eQVzz/h, for the isotope's tabulated quadrupole moment Q (Stone, IAEA, INDC(NDS)-0833, 2021). A site's number counts its element's sites in the structure's order.", "Spin–orbit coupling is left out, which can move the gradients at and beside Hf. In our tests it moved some heavy elements' by next to nothing, and Bi's in Bi₂Se₃ by over half.", "The gradients are those of the magnetic state, whose order, uneven filling of the orbitals or slight distortion can give a site a gradient or an asymmetry that the structure's symmetry forbids. Where it makes a site's atoms differ, the largest is given. An NQR line leaves out the hyperfine field of that order, which would split it.", "The remaining notes are on the crystal's structure and ground state.", "r²SCAN puts the magnetic metals Cr, Fe and Co too low in energy beside many of their compounds, so one that has been made can seem unstable, most of all where that element is among its competing phases.", "r²SCAN can give a metal moments that are too large, or that the real one lacks, and can choose the wrong order."], "caution": "Some of these results are doubtful; see the notes after them.", "structure": {"cell": {"a": 4.6, "b": 8.156, "c": 6.283, "beta": 106.4}, "sites": [["Hf", "4i", 0.3911, 0, 0.7295], ["Co", "4e", 0.25, 0.25, 0], ["Ni", "2a", 0, 0, 0], ["Ni", "8j", 0.1339, 0.1645, 0.3462]], "relaxed_in": "r²SCAN", "starting_structure": "a calculated one, made by putting other elements into a structure from the Materials Project or the Crystallography Open Database and relaxing it with the learned potential PET-OMat"}, "values": {"sites": {"Hf": {"Vzz_1e21_V_per_m2": 8.5, "asymmetry": 0.23, "isotope": "177Hf", "quadrupole_coupling_size_MHz": 693, "highest_NQR_line_MHz": 148}, "Co": {"Vzz_1e21_V_per_m2": -1.77, "asymmetry": 0.85, "Vzz_axis": "at 38° to its shortest bond (to Co)", "isotope": "59Co", "quadrupole_coupling_size_MHz": 18.0, "highest_NQR_line_MHz": 3.55}, "Ni1": {"Vzz_1e21_V_per_m2": 2.01, "asymmetry": 0.49, "isotope": "61Ni", "quadrupole_coupling_size_MHz": 7.89, "highest_NQR_line_MHz": 4.1}, "Ni2": {"Vzz_1e21_V_per_m2": 1.92, "asymmetry": 0.33, "isotope": "61Ni", "quadrupole_coupling_size_MHz": 7.5, "highest_NQR_line_MHz": 3.82}}}, "ground_state": {"method": "r²SCAN", "program": "our DFT code", "energy_above_hull_meV_per_atom": 43, "magnetic_order": "antiferromagnetic", "kind_of_order_is_decided_in_this_method": false}, "notes_on_the_results": {"notes": ["By Löwdin's projections, Co's d orbitals hold 7.78 electrons, and dxy + dx²−y² − (dxz + dyz)/2 − dz² is −0.15, with z along the axis of Vzz. These counts move charge from anions to cations, so they compare only between sites with like neighbours, and to about 0.03 electron. A positive imbalance makes Vzz more positive, but uneven p orbitals, which aren't counted, often outweigh it.", "The gradient at Ni1 and Ni2 is less sure than the known error says. In our repeats of gradients over 0.3 × 10²¹ V/m² that passed our other checks, our DFT code's and VASP's sizes differed by over a quarter at 17 of 48 sites of Ni and 12 of 44 of Ir, against 4% of all others.", "At Hf, Ni1 and Ni2, a coarser mesh of k-points may change the gradient by up to a quarter, or by 0.04 × 10²¹ V/m² where it is small.", "Where the asymmetry is near 1, Vzz's sign and axis say little.", "The remaining notes are on the crystal's structure and ground state.", "The magnetic order is undecided, since the lowest states are too close to rank with confidence."]}, "run_times": {"this_property": ["Our DFT code, r²SCAN single point with electric field gradients, 2 runs (18 atoms, spin-polarised): 70 s (384 k-points) and 2.8 min (980 k-points) on 16 vCPUs (AMD EPYC).", "Our DFT code, r²SCAN single point (18 atoms, 384 k-points, spin-polarised): 81 s on 16 vCPUs (AMD EPYC).", "Together these used 86 vCPU-minutes."]}}